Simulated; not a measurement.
{"formula": "Fe2Al9Si4O24", "space_group": "C2/m", "property": "electric field gradients and quadrupole couplings", "method": {"name": "r²SCAN+U (U = 2.5 eV on Fe)", "program": "dft", "known_error": "In our tests on 74 crystals, none a known magnet or with a U, 83 quadrupole couplings lay typically 10% from the measured ones, but small ones can be far off, and in four salts with nearly degenerate d orbitals Fe's Mössbauer splittings were mostly 1.6 to 3 times too large."}, "notes": ["The gradients are for atoms at rest. Vzz is the tensor's principal value of largest size. A coupling is the size of eQVzz/h, for the isotope's tabulated quadrupole moment Q (Stone, IAEA, INDC(NDS)-0833, 2021). A site's number counts its element's sites in the structure's order.", "The gradients are those of the magnetic state, whose order, uneven filling of the orbitals or slight distortion can give a site a gradient or an asymmetry that the structure's symmetry forbids. Where it makes a site's atoms differ, the largest is given. An NQR line leaves out the hyperfine field of that order, which would split it.", "The remaining notes are on the crystal's structure and ground state.", "In our tests on oxides, the gap in r²SCAN with a U missed measured ones by 0.5 eV on average, and was about as often too wide as too narrow.", "r²SCAN+U can choose the wrong magnetic order, or give one to a crystal that really has none."], "caution": "Some of these results are doubtful; see the notes after them.", "values": {"sites": {"Fe": {"Vzz_1e21_V_per_m2": -8.76, "asymmetry": 0.2}, "Al1": {"Vzz_1e21_V_per_m2": -3.12, "asymmetry": 0.45, "Vzz_axis": "towards a neighbouring O", "isotope": "27Al", "quadrupole_coupling_size_MHz": 11.1, "highest_NQR_line_MHz": 3.2}, "Al2": {"Vzz_1e21_V_per_m2": -0.74, "asymmetry": 0.84, "Vzz_axis": "at 42° to its shortest bond (to O)", "isotope": "27Al", "quadrupole_coupling_size_MHz": 2.61, "highest_NQR_line_MHz": 0.708}, "Al3": {"Vzz_1e21_V_per_m2": 1.01, "asymmetry": 0.79, "Vzz_axis": "at 85° to its shortest bond (to O)", "isotope": "27Al", "quadrupole_coupling_size_MHz": 3.57, "highest_NQR_line_MHz": 0.978}, "Al4": {"Vzz_1e21_V_per_m2": -0.85, "asymmetry": 0.85, "Vzz_axis": "at 62° to its shortest bond (to O)", "isotope": "27Al", "quadrupole_coupling_size_MHz": 3.02, "highest_NQR_line_MHz": 0.819}, "Si": {"Vzz_1e21_V_per_m2": 0.54, "asymmetry": 0.41}, "O1": {"Vzz_1e21_V_per_m2": 2.78, "asymmetry": 0.03, "isotope": "17O", "quadrupole_coupling_size_MHz": 1.72, "highest_NQR_line_MHz": 0.517}, "O2": {"Vzz_1e21_V_per_m2": 3.2, "asymmetry": 0.99, "isotope": "17O", "quadrupole_coupling_size_MHz": 1.98, "highest_NQR_line_MHz": 0.524}, "O3": {"Vzz_1e21_V_per_m2": 7.12, "asymmetry": 0.95, "isotope": "17O", "quadrupole_coupling_size_MHz": 4.41, "highest_NQR_line_MHz": 1.17}, "O4": {"Vzz_1e21_V_per_m2": -6.93, "asymmetry": 0.83, "isotope": "17O", "quadrupole_coupling_size_MHz": 4.29, "highest_NQR_line_MHz": 1.17}, "O5": {"Vzz_1e21_V_per_m2": 2.31, "asymmetry": 0.63, "isotope": "17O", "quadrupole_coupling_size_MHz": 1.43, "highest_NQR_line_MHz": 0.401}, "O6": {"Vzz_1e21_V_per_m2": 6.49, "asymmetry": 0.94, "isotope": "17O", "quadrupole_coupling_size_MHz": 4.02, "highest_NQR_line_MHz": 1.07}, "O7": {"Vzz_1e21_V_per_m2": -6.76, "asymmetry": 0.86, "isotope": "17O", "quadrupole_coupling_size_MHz": 4.18, "highest_NQR_line_MHz": 1.13}}}, "structure": {"cell": {"a": 7.791, "b": 16.629, "c": 5.648, "beta": 90.62}, "sites": [["Fe", "4i", 0.3839, 0, 0.2557], ["Al", "2a", 0, 0, 0], ["Al", "4g", 0, 0.3238, 0], ["Al", "4h", 0, 0.3233, 0.5], ["Al", "8j", 0.2394, 0.087, 0.7369], ["Si", "8j", 0.133, 0.1646, 0.2429], ["O", "4i", 0.2333, 0, 0.9664], ["O", "4i", 0.2629, 0, 0.537], ["O", "8j", 0.0004, 0.088, 0.768], ["O", "8j", 0.0214, 0.2485, 0.25], ["O", "8j", 0.0213, 0.3986, 0.2482], ["O", "8j", 0.2439, 0.3384, 0.9887], ["O", "8j", 0.2465, 0.339, 0.5183]], "relaxed_in": "r²SCAN+U (U = 2.5 eV on Fe)", "starting_structure": "a calculated one from the Alexandria database"}, "ground_state": {"method": "r²SCAN+U", "program": "dft", "energy_above_hull_meV_per_atom": 13, "magnetic_order": "antiferromagnetic"}, "notes_on_the_results": {"notes": ["By Löwdin's projections, Al1's p orbital along the axis of Vzz holds 0.43 electrons, and the two across it 0.41 each on average; Al3's p orbital along the axis of Vzz holds 0.40 electrons, and the two across it 0.41 each on average; Al4's p orbital along the axis of Vzz holds 0.43 electrons, and the two across it 0.41 each on average. These counts move charge from anions to cations, so they compare only between sites with like neighbours, and to about 0.03 electron. In our tests an imbalance of under 0.2 electron followed the gradient poorly.", "Where the asymmetry is near 1, Vzz's sign and axis say little.", "The remaining notes are on the crystal's structure and ground state.", "The electrons with a U may settle in several states, and this is the lowest that a search found in this cell."]}, "run_times": {"this_property": ["r²SCAN+U single point with electric field gradients (78 atoms, 160 k-points, spin-polarised): 9.8 min on 16 vCPUs (AMD EPYC).", "r²SCAN+U single point (78 atoms, 160 k-points, spin-polarised): 3.5 min on 32 vCPUs (AMD EPYC).", "Together these used 4.5 vCPU-hours."]}}